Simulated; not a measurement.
{"formula": "CdMnCr4Se8", "space_group": "F-43m", "property": "effective masses", "method": {"name": "r²SCAN without spin–orbit coupling or phonons, as the bare bands' conductivity masses, averaged over each edge's carriers at 300 K", "program": "The DFT code and BoltzTraP2 26.3.1", "known_error": "We have no test on magnets, whose masses depend strongly on the functional."}, "notes": ["The distance to the next band is the least at one k-point, among the states within 0.1 eV of the edge.", "A density-of-states mass is that of one band with both spins which would hold as many carriers.", "Spin–orbit coupling splits a degenerate valence top, and in our tests on nine cubic crystals made the holes' density-of-states mass 1.8 times lighter.", "The moments are held in their order, which a real crystal may have lost at 300 K. Another order, even of nearly the same energy, can halve or double a heavy mass.", "Coordinates of k are in the reciprocal axes of the conventional cell.", "The remaining notes are on the crystal's structure and ground state.", "r²SCAN can choose the wrong magnetic order, or give one to a crystal that really has none."], "caution": "The crystal's structure or ground state is in some doubt; see the notes after the results.", "values": {"electron_mass_mₑ": 0.62, "electron_density_of_states_mass_mₑ": 1.1, "effective_density_of_conduction_states_at_300_K_per_cm3": 2.7e+19, "conduction_bottom_at": "near k = (0.9, 0, 0)", "distance_to_the_next_conduction_band_of_its_spin_eV": 0.07, "distance_to_the_conduction_bottom_of_the_other_spin_eV": 0.37, "hole_mass_mₑ": 2.0, "hole_density_of_states_mass_mₑ": 2.7, "effective_density_of_valence_states_at_300_K_per_cm3": 1.1e+20, "valence_top_at": "Γ", "distance_to_the_next_valence_band_of_its_spin_eV": 0.0, "distance_to_the_valence_top_of_the_other_spin_eV": 0.57}, "structure": {"cell": {"a": 10.737}, "sites": [["Cd", "4a", 0, 0, 0], ["Mn", "4c", 0.25, 0.25, 0.25], ["Cr", "16e", 0.6248, 0.6248, 0.6248], ["Se", "16e", 0.3859, 0.3859, 0.3859], ["Se", "16e", 0.8605, 0.8605, 0.8605]], "relaxed_in": "r²SCAN", "starting_structure": "a calculated one from the Materials Project"}, "ground_state": {"method": "r²SCAN", "program": "dft", "energy_above_hull_meV_per_atom": 2, "magnetic_order": "ferromagnetic"}, "notes_on_the_results": {"notes": ["Three bands of one spin meet at the valence top, to within 5 meV.", "The remaining notes are on the crystal's structure and ground state.", "The gap depends on the magnetic order: on the k-points of the final runs in r²SCAN, an order with opposed spins at +16.3 meV per Mn or Cr atom has a gap about 0.4 eV wider than the given order's.", "Without a U, the gap in r²SCAN of a compound with moments on an open d shell can be several times too narrow."]}, "run_times": {"this_property": ["r²SCAN single point with band energies, 6 runs (14 atoms, 128 k-points, spin-polarised): from 20 s (bands at 16 k-points) to 3.7 min (bands at 320 k-points) on 16 vCPUs (Intel Xeon), summing to 8.5 min.", "r²SCAN single point with band energies (14 atoms, 128 k-points, bands at 1 k-point, spin-polarised): 26 s on 4 vCPUs (Intel Xeon).", "BoltzTraP2, band interpolation and Boltzmann transport (14 atoms, 8 bands, 234 irreducible k-points): 8 s on 4 vCPUs (AMD EPYC).", "Together these used 2.3 vCPU-hours."]}}